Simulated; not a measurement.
{"formula": "BaCu3Zn2", "space_group": "Cmcm", "property": "plasma frequency and Fermi velocity", "method": {"name": "r²SCAN", "program": "The DFT code and BoltzTraP2 26.3.1", "known_error": "In our tests on 28 metals, its plasma frequencies missed the measured ones by 13% in the median and were mostly too high, most of all in the magnets Fe and FeSn, at 1.7 and 2.6 times the measured."}, "notes": ["BoltzTraP2 interpolated the bands from 2880 irreducible k-points. The sums over the Fermi surface are at 300 K, without spin–orbit coupling. The plasma frequency is Drude's, unscreened. All electrons are taken to have one mean free path λ, which isn't calculated. Correlations that make electrons heavier are left out."], "values": {"plasma_frequency_eV": 3.72, "rms_fermi_velocity_1e5_m_per_s": 4.72, "resistivity_times_mean_free_path_1e-16_ohm_m2": 18.3, "lowest_plasma_frequency_eV": 2.9, "highest_plasma_frequency_eV": 4.24, "resistivity_times_mean_free_path_along_best_axis_1e-16_ohm_m2": 14.9, "resistivity_times_mean_free_path_along_worst_axis_1e-16_ohm_m2": 26.3}, "structure": {"cell": {"a": 10.361, "b": 8.176, "c": 5.155}, "sites": [["Ba", "4c", 0, 0.1743, 0.25], ["Cu", "4c", 0, 0.5783, 0.25], ["Cu", "8g", 0.1976, 0.7643, 0.25], ["Zn", "8e", 0.2963, 0, 0]], "relaxed_in": "r²SCAN", "starting_structure": "a calculated one from the Alexandria database"}, "ground_state": {"method": "r²SCAN", "program": "dft", "energy_above_hull_meV_per_atom": 3, "magnetic_order": "none"}, "notes_on_the_results": {"notes": ["The plasma frequency is 4.24 eV along c, 3.88 along b and 2.90 along a, with a root mean square of 3.72. On their own k-mesh, these sums have 0.43 states per eV and atom at the Fermi level.", "The resistivity times λ is 14.9 × 10⁻¹⁶ Ω m² along c, 17.1 along b and 26.3 along a, with a harmonic mean of 18.3."]}, "run_times": {"this_property": ["r²SCAN single point with band energies, 12 runs (12 atoms, 200 k-points): from 13 s (bands at 64 k-points) to 41 s (bands at 960 k-points) on 16 vCPUs (AMD EPYC), summing to 5.1 min.", "BoltzTraP2, band interpolation and Boltzmann transport, 5 runs (12 atoms, 6 bands): from 4 s (64 irreducible k-points) to 44 s (2,880 irreducible k-points) on 4 vCPUs (Intel Xeon), summing to 65 s.", "Together these used 86 vCPU-minutes."]}}